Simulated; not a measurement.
{"formula": "CaBi2S4", "space_group": "Cmcm", "property": "spin–orbit splittings at the band edges", "method": {"name": "r²SCAN with spin–orbit coupling", "program": "dft", "known_error": "In our tests on 11 semiconductors with no atom heavier than tellurium, r²SCAN's split-off energies were typically 5% under the measured ones (in Carrier and Wei, arXiv:cond-mat/0403409), while its gaps are usually too narrow, and its spin splittings have had only one test against measurement (Sakano et al., arXiv:1205.3005)."}, "notes": ["The bands, and so the gap, were made self-consistent with spin–orbit coupling, with no atom moved.", "The crystal has an inversion, which with time reversal keeps every level twofold, so no band's spins are split.", "Coordinates of k are in the reciprocal axes of the conventional cell.", "The remaining notes are on the crystal's structure and ground state.", "Without spin–orbit coupling, the gap in r²SCAN+rVV10 of a compound of Pb, Bi or Po can be far wider than the real one, as it is in PbTe and Bi₂Te₃.", "With spin–orbit coupling a gap in r²SCAN+rVV10 is usually too narrow, so it needn't be nearer the real one than the gap without."], "structure": {"cell": {"a": 3.94, "b": 13.119, "c": 13.495}, "sites": [["Ca", "4c", 0, 0.1151, 0.25], ["Bi", "8f", 0, 0.366, 0.0739], ["S", "4a", 0, 0, 0], ["S", "4c", 0, 0.4659, 0.25], ["S", "8f", 0, 0.2766, 0.6217]], "relaxed_in": "r²SCAN+rVV10", "starting_structure": "a calculated one from the Alexandria database"}, "values": {"r²SCAN_gap_without_the_coupling_eV": 1.43, "r²SCAN_gap_with_the_coupling_eV": 0.55, "valence_top_at": "near k = (0.08, 0, 0)", "conduction_bottom_at": "zone-boundary point k = (0, 1, 0)", "valence_spin_splitting_meV": 0, "valence_spin_splitting_coefficient_α_eV_Å": 0, "conduction_spin_splitting_meV": 0, "conduction_spin_splitting_coefficient_α_eV_Å": 0}, "ground_state": {"method": "r²SCAN+rVV10", "program": "dft", "energy_above_hull_meV_per_atom": 49, "magnetic_order": "none"}, "notes_on_the_results": {"notes": ["Without the coupling, the conduction edge at the zone-boundary point k = (0, 1, 0) has three levels within 703 meV. With it, the second pair of levels there lies 563 meV higher than the first, and the third 1.68 eV higher. The closest fit to one threefold level has a split-off energy of 1.28 eV, with the reverse of the coupling's sign in p orbitals. That doesn't count as a value, since levels so far apart may be unrelated, and fit by chance.", "Without the coupling, the valence edge isn't a threefold level that lies clear of the other bands, so it gets no split-off energy."]}, "run_times": {"this_property": ["r²SCAN single point, 2 runs (14 atoms): 10 s (24 k-points) and 21 s (180 k-points) on 4 vCPUs (AMD EPYC).", "r²SCAN single point with band energies (14 atoms, 24 k-points, bands at 83 k-points): 13 s on 16 vCPUs (AMD EPYC).", "r²SCAN single point with band energies, 3 runs (14 atoms, 24 k-points): from 12 s (bands at 14 k-points) to 14 s (bands at 19 k-points) on 4 vCPUs (AMD EPYC), summing to 39 s.", "r²SCAN+SOC single point with band energies (14 atoms, 24 k-points, with a search for the band edges over many further k-points): 18 s on 16 vCPUs (AMD EPYC).", "Together these used 13 vCPU-minutes."]}}